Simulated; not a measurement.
{"formula": "HfTi5C3", "space_group": "C2/m", "property": "Bader charges", "method": {"name": "r²SCAN, with Bader's analysis of the density", "program": "our DFT code", "known_error": "In our tests on over 100 crystals, our DFT code's and VASP's mean charges of an element differed by 0.01 e in the median, and by about 0.3 e at most, in perchlorates, where our DFT code's match a calculation with all the electrons."}, "notes": ["Sites are numbered by element in the order of the structure's list, and are given only where an element's atoms differ by 0.05 e or more.", "A Bader charge is not an oxidation state: in a salt it's usually smaller, and in an alloy it also counts how the atoms share the space.", "Our own script averages the atoms' charges, and gives any maximum of the density on a bond between two like atoms of a non-metal or metalloid to those atoms.", "Electrons between the atoms, as in an electride, count as an atom's unless the density has a maximum there.", "The values leave out spin–orbit coupling."], "values": {"mean_charges_e": {"Hf": 1.11, "Ti": 1.23, "C": -2.42}, "charges_of_unlike_sites_e": {"Ti1": 1.25, "Ti2": 1.2, "Ti3": 1.26, "Ti4": 1.22}, "mean_basin_volumes_Å3": {"Hf": 17.1, "Ti": 12.1, "C": 15.3}}, "structure": {"cell": {"a": 9.7, "b": 7.073, "c": 7.972, "beta": 115.6}, "sites": [["Hf", "4i", 0.1036, 0, 0.3045], ["Ti", "4g", 0, 0.3003, 0], ["Ti", "4i", 0.2352, 0, 0.0311], ["Ti", "4i", 0.4311, 0, 0.6339], ["Ti", "8j", 0.166, 0.2005, 0.6708], ["C", "2a", 0, 0, 0], ["C", "2c", 0, 0, 0.5], ["C", "4i", 0.3339, 0, 0.8343], ["C", "4i", 0.3416, 0, 0.3322]], "relaxed_in": "r²SCAN", "starting_structure": "a calculated one from the Alexandria database"}, "ground_state": {"method": "r²SCAN", "program": "our DFT code", "energy_above_hull_meV_per_atom": 55, "magnetic_order": "none"}, "run_times": {"this_property": ["Our DFT code, r²SCAN single point with Bader charges (18 atoms, 384 k-points): 43 s on 16 vCPUs (AMD EPYC)."]}}